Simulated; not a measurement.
{"film": "amorphous In–Ga oxide (In:Ga = 1:5)", "defect": "one H in an oxygen vacancy", "series": "Single H atoms in oxygen vacancies in amorphous In–Ga oxide (In:Ga = 1:5), from site to site", "method": "Plane-wave PAW DFT in our DFT code, at the one k-point (¼, ¼, ¼) and at the film's own fixed lattice. r²SCAN found the structures, with the middle of a smooth cutoff at 330 eV in the searches and then at 540 eV. HSE06, DD-PBE0 and HISS are single points at those structures, at 510 eV. DD-PBE0 has 1/ε∞ = 0.298 of exact exchange, by the film's calculated ε∞, and HISS is a double range-separated hybrid. An even number of electrons was relaxed without spin, and then tested for a lower magnetic state in r²SCAN, but in the hybrids only at saddles with a narrow gap. \"HSE06, relaxed\" is no single point, but has each structure converged again in HSE06. At each charge DFT relaxed starting structures about the site, and for a full shell that stayed there a learned potential proposed more. The lowest form at the site was taken, which needn't be the lowest in the cell. Where hops were searched, it then settled, step by step, into any lower minimum that it reaches with its electrons kept, either over less than 0.2 eV or, if that minimum is no hop away, by a way no higher than its lowest hop. Values are for the settled form unless they say otherwise. Only forms with the H on metal were searched, and a hydroxyl beside trapped electrons may lie lower. Further electrons count as the defect's if a metal within 4.2 Å of the H has a good share of them, so their trap may be a new bond beside it. Some starts at −1 moved metals or an O by 1 to 3 Å to make room for one, and how fast such a form arises is unknown. The learned potential followed up only the first round of those starts, and only where that gave a new or lower form. A formation energy has the Fermi level at the conduction edge, counts O from ½O₂ and H from ½H₂ at rest, and has Kumagai and Oba's correction for a charge's images. A level (q/q′) is the Fermi level at which those charges tie. Levels are counted from the same method's conduction edge in the perfect cell, with its atoms at rest, so a negative one is in the gap and a positive one in the band. That edge is at Γ, from a 2×2×2 mesh. Electrons that spread over more than a quarter of the atoms are the band's, and give no value. Atoms' shares and charges, lengths and harmonic wavenumbers are r²SCAN's. A free energy adds the ideal gas and three modes for each atom that comes or goes, and no other change in the film's vibrations or edges. To see whether the glass itself had relaxed, each full shell's form was undone, with any missing O put back in the best of up to 25 holes. A form one hop away wasn't, and may include such a gain. It's the end of one of the lowest few hops, and others may end lower. In, Ga and Zn count as bonded to O within 2.65, 2.35 and 2.5 Å, and to H within 2.45, 2.2 and 2.25. A bond to O is broken or made if it passes that by 0.15 Å on both sides. Coordinates are in Å from the O, the vacant site, the H or the middle of two H.", "film's_making": "The film is modelled by 8 cubic, periodic and stoichiometric cells of 180 atoms, with no surface and no hydrogen of their own. A learned potential cooled each from a melt, at 10 K/ps from 1,900 to 700 K, at no pressure. r²SCAN relaxed the cells to zero pressure, though a cube keeps a shear stress of about 1 GPa, and aged them: it put a vacancy (neutral, and +2) or a proton at each O, or a hydride beside each metal atom, relaxed, undid that and relaxed again, and kept any form that was over 0.04 eV lower with no O–O or metal–metal bond. A wider search can still find lower ones. A sputtered or ALD film isn't made so, and its structure may differ.", "known_errors": "At 34 sites r²SCAN's search was repeated with twice the effort and another seed. Of their 60 forms, 49 kept their energy within 0.05 eV. Seven came out lower, by up to 0.4 eV (about 30% of r²SCAN's gap), and four higher, by up to 0.75. Forms in five compositions were relaxed again in cells eight times as large, in r²SCAN at the lower cutoff and with no new search. Some bare vacancies then gave their electrons to the band, and fell by 0.4 to 1.5 eV (30% of r²SCAN's gap or more), so the small cell can hold forms that a film wouldn't. They were all three neutral ones whose filled level lay within 0.3 eV of the conduction edge, three of 13 from there to 0.7, and seven of nine at +1 within 0.6, but none of 13 deeper forms. With electrons kept at the defect, 39 levels moved by 0.05 eV (root mean square; 4% of that gap), and 81 formation energies by 0.06, but 20 others, in which more than five atoms move over 0.5 Å, by 0.18 (15%). At the same structures, 16 r²SCAN levels differed in VASP by 0.04 eV, and 40 formation energies by 0.07 (root mean squares; 3 and 5% of the gap). From each method's conduction edge, 29 levels lay on average 0.57 eV higher in r²SCAN than in the RPA with G₀W₀'s edge, and 0.40 higher in HSE06 (19 and 14% of G₀W₀'s gap). DD-PBE0's and HISS's differed from the RPA's by 2 and 5% of it (root mean squares), though their gaps are 17% wider. Those tests were made before starts that rearrange the film were added at −1. With about twice the starts, that form's energy then stayed within 0.05 eV at 11 of 16 sites, fell at two, by up to 0.7 eV (about half of r²SCAN's gap), and rose at three, by up to 0.5. In cells eight times as large, 20 forms with two electrons trapped beside one H were relaxed again too. Five of the nine whose filled level lay over r²SCAN's conduction edge or within 0.3 eV of it gave them to the band, but none of 11 deeper ones. With their electrons kept, their levels moved by 0.05 eV (root mean square; 3% of r²SCAN's gap). ", "lab_check": "We found no measured thermodynamic level or formation energy of this defect in an amorphous film, so those and their trends with composition are unchecked. In crystalline ZnO, r²SCAN makes H on an O site a shallow donor, as is observed. Five of hydrogen's harmonic wavenumbers in crystalline ZnO and In₂O₃ were 5.3% from measured ones in r²SCAN (root mean square, with the stretches' anharmonicity taken out), which just misses our bar of 5%. This defect's two were 8% low and 5% high. HSE06's gap of amorphous InGaZnO₄ is 21% under measured ones, and DD-PBE0's and HISS's are 8 to 9% over.", "cell": {"atoms": "In12 Ga60 O108", "side_Å": 12.96, "film's_density_g/cm³": 5.5}, "site": "cell 5, site 119 (InGa2), an O that was chosen at random, apart from its cell's others", "that_O_in_the_perfect_film": {"its_metals_(and_how_many_O_each_has)": "Ga at 1.83 Å (4 O), Ga at 1.85 Å (4 O), In at 2.13 Å (6 O)", "Bader_charge_e": -1.29, "electron's_potential_energy_over_the_mean_at_O_eV": -0.13, "atoms_within_3.5_Å_xyz": "O 0.00 0.00 0.00; Ga 1.67 -0.30 0.68; Ga -0.54 1.61 -0.73; In -1.58 -0.83 1.15; O -2.59 0.07 -0.52; O -0.05 -1.68 2.39; O 1.71 0.60 2.33; O 2.91 0.57 -0.42; O 0.90 2.66 -1.17; O -1.61 2.55 0.55; O -1.09 0.80 2.79; O 0.91 0.19 -2.98; O 2.69 -1.83 0.51"}, "cell's_gap_eV": {"r²SCAN": 2.15, "HSE06": 3.26, "DD-PBE0": 4.45, "HISS": 4.27, "HSE06, relaxed": 3.32}, "calculated_static_permittivity_in_the_correction": 11.8, "charges": [{"charge": "+1", "starting_structures": "27", "hydrogen_is": "H on metal", "hydrogen": [{"nearest_O_Å": 2.567, "its_metals": "Ga at 1.62 Å (3 O), In at 2.19 Å (5 O)", "Bader_charge_e": -0.46}], "from_the_chosen_site_Å": 0.33, "film's_change": {"furthest_move": "O by 0.39 Å", "bonds_made": "1 Ga–O"}, "atoms_within_3.5_Å_xyz": "H 0.00 0.00 0.00; Ga 1.49 -0.10 0.63; In -1.75 -0.59 1.17; Ga -1.07 1.93 -0.89; O -2.45 0.52 -0.58; O -0.20 -1.41 2.35; O 1.52 0.85 2.24; O 2.71 0.81 -0.46; O 0.54 2.68 -1.23; O -1.22 1.08 2.55; O 2.54 -1.58 0.44; O 0.78 0.40 -3.06; O -2.39 -2.33 0.06; Ga 0.18 0.11 3.48", "H's_wavenumbers_cm⁻¹": [1678, 834, 590], "formation_energy_eV": {"r²SCAN": 4.26, "HSE06": 4.39, "DD-PBE0": 4.95, "HISS": 5.1, "HSE06, relaxed": 4.43}, "of_which_the_images'_correction_in_r²SCAN_eV": 0.12, "a_lower_form_one_hop_away": {"hop": "from H on metal to a hydroxyl", "barrier_in_r²SCAN_eV": 1.48, "formation_energy_eV": {"r²SCAN": 3.86, "HSE06": 3.92, "DD-PBE0": 4.51, "HISS": 4.75, "HSE06, relaxed": 3.79}}, "to_add_for_a_free_energy_eV": {"for its O, against 0.2 bar of O₂": {"100 °C": -0.4}, "for its H, against 0.05 bar of H₂": {"100 °C": 0.31}, "note": "Those two gases can't be in equilibrium together. In H₂, water sets a far lower potential for O, which wasn't calculated."}}, {"charge": "0", "starting_structures": "12, of which 1 gave electrons to the conduction band and 1 trapped their charge elsewhere in the film", "hydrogen_is": "H on metal", "hydrogen": [{"nearest_O_Å": 2.612, "its_metals": "Ga at 1.58 Å (3 O), In at 2.10 Å (5 O)", "Bader_charge_e": -0.43}], "trapped_electrons": {"of_the_highest_filled_level": "Ga with 3 O has 35% (and gains 0.55 e)"}, "from_the_chosen_site_Å": 0.76, "film's_change": {"furthest_move": "O by 0.16 Å"}, "trapped_electrons'_Kohn–Sham_level_eV": {"r²SCAN": 0.08, "HSE06": -0.36, "DD-PBE0": -1.37, "HISS": -0.91, "HSE06, relaxed": -0.61}, "formation_energy_eV": {"r²SCAN": 5.01, "HSE06": 4.97, "DD-PBE0": 5.05, "HISS": 5.35, "HSE06, relaxed": 4.96}}, {"charge": "−1", "starting_structures": "58, of which 16 gave electrons to the conduction band and 3 trapped their charge elsewhere in the film", "hydrogen_is": "H on metal", "hydrogen": [{"nearest_O_Å": 2.514, "its_metals": "Ga at 1.77 Å (3 O), In at 1.86 Å (5 O)", "Bader_charge_e": -0.43}], "trapped_electrons": {"of_the_highest_filled_level": "Ga with 3 O has 26% (and gains 0.79 e), Ga with 3 O has 13% (and gains 0.52 e)", "closest_of_those_metals": "Ga–Ga at 2.52 Å, against 3.25 in the perfect film"}, "from_the_chosen_site_Å": 1.17, "film's_change": {"furthest_move": "Ga by 0.63 Å", "move_over_0.5_Å": "3 Ga and 1 O", "bonds_broken": "1 Ga–O", "bonds_made": "1 Ga–O"}, "atoms_within_3.5_Å_xyz": "H 0.00 0.00 0.00; Ga 1.26 1.24 0.17; In -1.57 0.13 0.98; O -0.17 -0.65 2.42; O 2.50 -0.32 0.21; O -2.58 1.09 -0.66; O -2.45 -1.66 -0.03; O 1.12 -2.48 -1.50; Ga -0.24 3.00 -0.84; O 1.58 1.76 2.04; O -1.19 -1.21 -2.63; O -1.12 1.90 2.53; Ga 0.33 0.91 3.34; O 0.85 1.35 -3.11", "H's_wavenumbers_cm⁻¹": [1414, 960, 763], "trapped_electrons'_Kohn–Sham_level_eV": {"r²SCAN": -0.36, "HSE06": -1.01, "DD-PBE0": -2.05, "HISS": -1.6, "HSE06, relaxed": -1.06}, "formation_energy_eV": {"r²SCAN": 5.34, "HSE06": 4.99, "DD-PBE0": 4.58, "HISS": 5.01, "HSE06, relaxed": 4.95}, "of_which_the_images'_correction_in_r²SCAN_eV": 0.12, "to_add_for_a_free_energy_eV": {"for its O, against 0.2 bar of O₂": {"100 °C": -0.4}, "for its H, against 0.05 bar of H₂": {"100 °C": 0.31}, "note": "Those two gases can't be in equilibrium together. In H₂, water sets a far lower potential for O, which wasn't calculated."}}], "level_(+1/−1)_from_the_conduction_edge_eV": {"r²SCAN": 0.54, "HSE06": 0.3, "DD-PBE0": -0.18, "HISS": -0.05, "HSE06, relaxed": 0.26}, "that_level_with_the_lower_forms_one_hop_away_eV": {"r²SCAN": 0.74, "HSE06": 0.53, "DD-PBE0": 0.04, "HISS": 0.13, "HSE06, relaxed": 0.58}, "stable_charge_at_the_conduction_edge,_before_any_hop": {"r²SCAN": "+1", "HSE06": "+1", "DD-PBE0": "−1", "HISS": "−1", "HSE06, relaxed": "+1"}, "those_methods_agree_on_it": false, "formation_energy_of_this_site's_vacancy_with_no_H,_before_any_settling_elsewhere,_by_charge_eV": {"+2": {"r²SCAN": 5.99, "HSE06": 6.29, "DD-PBE0": 7.34, "HISS": 7.42, "HSE06, relaxed": 6.37}, "0": {"r²SCAN": 4.28, "HSE06": 4.12, "DD-PBE0": 4.23, "HISS": 4.59, "HSE06, relaxed": 4.11}}, "energy_of_filling_it_from_H₂,_for_each_H,_with_electrons_at_the_conduction_edge_eV": {"from charge 0 to +1": {"r²SCAN": -0.02, "HSE06": 0.28, "DD-PBE0": 0.72, "HISS": 0.51, "HSE06, relaxed": 0.32}, "from charge +2 to +1": {"r²SCAN": -1.73, "HSE06": -1.9, "DD-PBE0": -2.39, "HISS": -2.31, "HSE06, relaxed": -1.94}}, "notes": ["At charge 0, in r²SCAN and HSE06, the highest filled level lies over the conduction edge or within 0.6 eV of it, so in a larger cell the band may take its electrons.", "In DD-PBE0 and HISS, the other charge is the stable one after that hop."], "note_on_the_runs": "A run of rough relaxations has up to four, with the time of all and the steps of the longest.", "run_times": ["rough r²SCAN relaxations of a search, in our DFT code, 15 runs (180 atoms): 41 to 318 s each on 8 vCPUs (AMD EPYC).", "relaxations with a learned potential, and not DFT, 2 runs (180 atoms): 5 to 7 s each on one shared H100.", "rough r²SCAN relaxations of a search, in our DFT code, 30 runs (180 atoms): 86 to 1,690 s each on 4 vCPUs (AMD EPYC, Intel Xeon).", "r²SCAN relaxation and single point, in our DFT code, 4 runs (180 atoms): 201 to 393 s each on 8 vCPUs (AMD EPYC, Intel Xeon).", "single points in HSE06, DD-PBE0, HISS, with the search for lower states, in our DFT code, 4 runs (180 atoms): 40 to 116 s each on one H100.", "HSE06 relaxation and single point, in our DFT code, 4 runs (180 atoms): 22 to 45 s each on one H100.", "r²SCAN force constants by finite differences, in our DFT code, 3 runs (180 atoms): 198 to 735 s each on 8 vCPUs (AMD EPYC, Intel Xeon).", "the molecule O₂ in each method, in our DFT code (2 atoms): 52 s on one H200.", "the molecule H₂ in each method, in our DFT code (2 atoms): 52 s on one H200.", "single points in r²SCAN, HSE06, DD-PBE0, HISS, with the search for lower states, in our DFT code (180 atoms): 133 s on one H100.", "single points in HSE06, with the search for lower states, in our DFT code (180 atoms): 40 s on one H100."]}